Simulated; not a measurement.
{"formula": "AuZn3", "space_group": "Pmmn", "property": "relaxed structure and formation energy", "method": {"name": "r²SCAN", "program": "our DFT code", "known_error": "On alloys and other crystals with few anions or none in our tests, it missed measured formation enthalpies by 0.05 eV per atom and volumes by 1.5% on average. Its competing phases and elements may have used any of our builds. Put on one zero, their energies agreed within 0.13 meV per atom in nine of ten, but about one magnetic run in fifty ended in another state."}, "notes": ["A learned potential took the relaxation's first steps, and DFT finished it. No distortion of lower symmetry was looked for, except any that an order of spins or orbitals brings, so the crystal may be unstable against one.", "The values with spin–orbit coupling rest on a further run, with no atom moved. All the others leave it out. In our tests on six compounds, our DFT code and VASP differed by 0.01 eV per atom on average in the coupling's effect on the formation energy.", "The hull is built from a list of measured and predicted phases of these elements, in the same method. Most of those were relaxed by a learned potential and then loosely by DFT, which in a few left the potential's cell as it was.", "In our tests the cohesive energies of 22 transition metals missed by 0.4 eV per atom on average, and a compound carries its elements' errors in proportion.", "The states at the Fermi level are averaged over about 0.1 eV.", "A label such as Zn1 counts that element's sites, in the structure's order.", "The formation energy is relative to fcc Au and hcp Zn."], "structure": {"origin_choice": 2, "cell": {"a": 4.417, "b": 5.578, "c": 4.805}, "sites": [["Au", "2a", 0.25, 0.25, 0.1686], ["Zn", "2b", 0.25, 0.75, 0.1637], ["Zn", "4e", 0.25, 0.0028, 0.6651]], "relaxed_in": "r²SCAN", "before_relaxation": {"source": "a calculated one from the Open Quantum Materials Database", "space_group": "Pmmn", "origin_choice": 2, "cell": {"a": 4.455, "b": 5.646, "c": 4.878}, "sites": [["Au", "2a", 0.25, 0.25, 0.1705], ["Zn", "2b", 0.25, 0.75, 0.1618], ["Zn", "4e", 0.25, 0.0035, 0.6658]]}}, "values": {"formation_energy_eV_per_atom": -0.168, "energy_above_hull_meV_per_atom": 12, "cohesive_energy_eV_per_atom": 2.13, "band_gap_eV": 0.0, "states_at_fermi_level_per_eV_per_atom": 0.21, "unenhanced_sommerfeld_coefficient_mJ_per_K2_per_mol_of_atoms": 0.5, "density_g_per_cm3": 11.03, "volume_Å3_per_atom": 14.8, "magnetic_order": "none", "formation_energy_with_spin_orbit_eV_per_atom": -0.178, "band_gap_with_spin_orbit_eV": 0.0, "states_at_fermi_level_with_spin_orbit_per_eV_per_atom": 0.21, "dimensions_of_bonding": 3, "is_polar": false, "nearest_neighbours_Å": {"Zn–Zn": 2.72, "Au–Zn": 2.73}, "neighbours": {"Au": "12 Zn at 2.73 to 2.79 Å [anticuboctahedron]", "Zn1": "4 Au (2 at 2.73 and 2 at 2.79 Å) and 8 Zn (4 at 2.73, 2 at 2.78 and 2 at 2.79 Å) [anticuboctahedron]", "Zn2": "8 Zn at 2.72 to 2.82 Å and 4 Au (2 at 2.74, 1 at 2.76 and 1 at 2.78 Å) [anticuboctahedron]"}, "shortest_distances_of_other_pairs_Å": {"Au–Au": 3.91}, "lowest_mixture_of_other_formulas": [{"formula": "AuZn5", "space_group": "P-62m", "share_of_atoms": 0.5, "formation_energy_eV_per_atom": -0.118, "structure_is_from": "Alexandria"}, {"formula": "AuZn2", "space_group": "Pnma", "share_of_atoms": 0.5, "formation_energy_eV_per_atom": -0.196, "structure_is_by_analogy": true}], "energy_above_that_mixture_meV_per_atom": -11}, "measured": ["Measured on AuZn3 (primitive cubic, Pm-3n): band gap 0 eV (a metal, no gap).", "Measured on AuZn3 (Pm-3n): formation enthalpy -93.8 kJ/mol (298 K).", "Measured on AuZn3 (Pm-3n): formation enthalpy -93.8 kJ/mol, or -0.243 eV/atom (298 K).", "Measured on Zn3Au (Pm-3n): volume 15.43 Å³/atom (diffraction)."], "notes_on_the_results": {"notes": ["The crystal lies 12 meV per atom above another structure of this formula, a measured one (COD 1510324) in space group Pm-3n. That structure has a formation energy of −0.180 eV per atom and 15.1 Å³ per atom, and is listed with 32 atoms in its primitive cell. On its own mesh of k-points, that structure's gap is zero in r²SCAN.", "No lower state came from starting with parallel spins."]}, "run_times": {"relaxation_and_ground_state": ["The learned potential PET-MAD, first guess at the structure, which DFT may not use (8 atoms): 19 s on 4 vCPUs (AMD EPYC).", "Our DFT code, r²SCAN single point, 5 runs (8 atoms): from 7 s (72 k-points, spin-polarised) to 14 s (756 k-points) on 4 vCPUs (AMD EPYC), summing to 51 s.", "Our DFT code, r²SCAN relaxation, 2 runs (8 atoms): 10 s (336 k-points, 7 steps) and 18 s (756 k-points, 5 steps) on 16 vCPUs.", "Our DFT code, r²SCAN single point with band energies (8 atoms, 360 k-points, bands at 320 k-points): 8 s on 16 vCPUs (Intel Xeon).", "Our DFT code, r²SCAN single point with density of states (8 atoms, 192 k-points, 1,536-point k-mesh for the density of states): 10 s on 16 vCPUs (AMD EPYC).", "Our DFT code, r²SCAN+SOC single point with density of states (8 atoms, 192 k-points, 1,536-point k-mesh for the density of states): 25 s on 16 vCPUs (AMD EPYC).", "Together these used 24 vCPU-minutes."]}}